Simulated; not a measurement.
{"pair": "Na–Te", "atomic_numbers": [11, 52], "series": ["Short-range repulsion between Na and another atom", "Short-range repulsion between Te and another atom"], "about": "The energy of two neutral atoms as they're pushed together, over that of the separate atoms in the same method. It sets how an ion scatters and slows in plasma etching, sputtering and implantation. Each value is that of the lowest electronic state found with the nuclei at rest. A real collision can be too fast to stay in that state, and can eject electrons, and in a solid the neighbours change the last few eV.", "method": "All-electron calculations in PySCF, spin-unrestricted, with scalar relativity (spin-free X2C), Gaussian nuclei, density fitting and no spin–orbit coupling. The basis is Dyall's uncontracted all-electron triple-zeta one, to which we added even-tempered diffuse functions, and d and f functions in its gaps. It has no counterpoise correction. Of the functionals, r²SCAN is the main one, and only ωB97M-V has a term for dispersion.", "search": "At each distance r²SCAN searched the spins and the numbers of filled σ, π, δ and φ orbitals, in the like double-zeta basis, with real orbitals and the symmetry C2v. It moved one electron at a time, tried the neighbouring distances' configurations and orbitals, and tried opposite spins on the two atoms. The other methods ranked up to twelve of its configurations within 2 eV of its lowest, in that basis. Its own lowest few and each of theirs were then run in the triple-zeta basis, where each method gives its lowest. They all start from r²SCAN's orbitals, so they can miss a state that it puts higher or lacks, as where Hartree–Fock would part the two spins further, or slide into another of the same symmetry. No solution's stability was tested, so one may be a saddle point, and too high. For each free atom, up to eight within 2 eV were run in every method. A d-block atom was also run from every high-spin filling of its s and d orbitals, and of their hybrids. Under about 100 eV, Hartree–Fock then made a like search of its own for the pair, and gives the lower of its two results. MP2 and CCSD(T) weren't run on that search's states.", "correlated_methods": "CCSD(T) is unrestricted MP2 in the triple-zeta basis, plus the difference between CCSD(T) and MP2 in the double-zeta one, without its highest empty orbitals. For the pair it's the lowest over the configurations that are lowest in r²SCAN, ωB97M-V or MP2. A run with an amplitude over 0.6 has broken down, and isn't counted, for the pair or for an atom. CCSD(T) also needs the same Hartree–Fock determinant in both bases. So under 100 eV it isn't given where a jump in the difference between their MP2 correlation energies suggests otherwise, as at about 0.2% of points. MP2 and CCSD(T) correlate the outer 33 of the 63 electrons, and are given only at distances where a gap still lies between those and the rest. In MP2 tests of four heavy pairs that freeze shallow shells, that raised the repulsion by up to 4% at 20 to 110 eV, and by up to 16% at a few eV.", "formulas": "ZBL, Kr–C and Molière aren't calculations of this pair. They're the general screened Coulomb formulas that simulators of sputtering and implantation use, with the last two on Firsov's screening length, as in SDTrimSP's manual (Mutzke et al., report IPP 2019-02).", "numerical_checks": "A sample of 89 pairs was searched again, about twice as widely. Atoms with open d shells are the hardest to search, and there is one such atom in 39 of those pairs, and two in 14. Of the sample's 1845 distances, the second search was over 0.05 eV lower at 5 (at worst by 0.08 eV, for Mg–La at 2.2 Å, or 4% of its energy of 2.11 eV), and the first at 4 (at worst by 0.12 eV, for Br–Zr at 2 Å, or 7.1% of its energy of -1.67 eV). At 24 test geometries of 12 pairs, a much finer grid, exact integrals on the same density, and dropping fewer nearly dependent functions each moved r²SCAN's repulsion by at most 0.004 eV, and at most 0.7%.", "lab_check": "This sort of pair hasn't been checked against measurements, which we have only for pairs of noble gases. Pairs of noble gases missed our check against 26 curves of 14 pairs, which were fitted to the scattering of fast beams between 1954 and 1974, and mostly come from one review (Leonas, Sov. Phys. Usp. 15, 266 (1973)). At the middles of those curves, from 0.4 to 78 eV, r²SCAN's closest approach is off by a mean 5.4% (the mark was 5%, the signed mean is +3.7% and the worst 13%), CCSD(T)'s by 5.4% and the ZBL formula's by 9.7%. In its changes between pairs, of a mean 0.61 Å, r²SCAN is off by 21% (the mark was a third), with the right sign in 219 of the 222 over 0.1 Å.", "doubts": ["Some of these results are doubtful; see the notes after them."], "free_atoms_in_r²SCAN": {"Na": {"spin": 1, "highest_filled_level_eV": -3.11}, "Te": {"spin": 2, "highest_filled_level_eV": -5.5}}, "energies_eV": [{"distance_Å": 0.2, "r²SCAN": 10205.2, "LDA": 10186.7, "PBE0": 10202.2, "ωB97M-V": 10206.2, "Hartree–Fock": 10218.2, "MP2": 10211.4, "CCSD(T)": 10212.8, "ZBL": 10267.7, "Kr–C": 10004.9, "Molière": 9725.3}, {"distance_Å": 0.25, "r²SCAN": 6288.2, "LDA": 6272.3, "PBE0": 6285.8, "ωB97M-V": 6289.1, "Hartree–Fock": 6299.3, "MP2": 6292.1, "CCSD(T)": 6293.0, "ZBL": 6338.0, "Kr–C": 6217.8, "Molière": 6180.9}, {"distance_Å": 0.3, "r²SCAN": 4173.4, "LDA": 4159.3, "PBE0": 4171.4, "ωB97M-V": 4174.3, "Hartree–Fock": 4183.9, "MP2": 4176.4, "CCSD(T)": 4177.2, "ZBL": 4140.4, "Kr–C": 4089.5, "Molière": 4195.7}, {"distance_Å": 0.35, "r²SCAN": 2913.2, "LDA": 2901.0, "PBE0": 2911.7, "ωB97M-V": 2914.4, "Hartree–Fock": 2923.8, "MP2": 2916.5, "CCSD(T)": 2917.3, "ZBL": 2821.0, "Kr–C": 2799.8, "Molière": 2981.3}, {"distance_Å": 0.4, "r²SCAN": 2074.0, "LDA": 2063.3, "PBE0": 2072.6, "ωB97M-V": 2075.0, "Hartree–Fock": 2081.4, "MP2": 2076.1, "CCSD(T)": 2076.6, "ZBL": 1986.2, "Kr–C": 1976.3, "Molière": 2188.4}, {"distance_Å": 0.45, "r²SCAN": 1495.7, "LDA": 1487.0, "PBE0": 1494.3, "ωB97M-V": 1496.3, "Hartree–Fock": 1502.0, "MP2": 1497.2, "CCSD(T)": 1497.5, "ZBL": 1436.0, "Kr–C": 1429.5, "Molière": 1644.7}, {"distance_Å": 0.5, "r²SCAN": 1101.8, "LDA": 1094.2, "PBE0": 1100.6, "ωB97M-V": 1102.4, "Hartree–Fock": 1107.6, "MP2": 1102.9, "CCSD(T)": 1103.3, "ZBL": 1061.1, "Kr–C": 1055.0, "Molière": 1257.9}, {"distance_Å": 0.6, "r²SCAN": 638.1, "LDA": 632.0, "PBE0": 637.2, "ωB97M-V": 638.6, "Hartree–Fock": 643.2, "MP2": 638.9, "CCSD(T)": 639.1, "ZBL": 609.9, "Kr–C": 603.5, "Molière": 763.6}, {"distance_Å": 0.7, "r²SCAN": 396.7, "LDA": 391.5, "PBE0": 395.9, "ωB97M-V": 397.1, "Hartree–Fock": 401.4, "MP2": 397.1, "CCSD(T)": 397.5, "ZBL": 369.3, "Kr–C": 363.3, "Molière": 479.4}, {"distance_Å": 0.8, "r²SCAN": 251.0, "LDA": 246.6, "PBE0": 250.6, "ωB97M-V": 251.4, "Hartree–Fock": 256.0, "MP2": 251.2, "CCSD(T)": 251.8, "ZBL": 232.4, "Kr–C": 227.4, "Molière": 308.0}, {"distance_Å": 0.9, "r²SCAN": 156.4, "LDA": 153.2, "PBE0": 156.2, "ωB97M-V": 156.8, "Hartree–Fock": 159.9, "MP2": 156.5, "CCSD(T)": 156.8, "ZBL": 150.7, "Kr–C": 146.6, "Molière": 201.1}, {"distance_Å": 1.0, "r²SCAN": 98.24, "LDA": 95.77, "PBE0": 98.11, "ωB97M-V": 98.49, "Hartree–Fock": 100.8, "MP2": 98.16, "CCSD(T)": 98.35, "ZBL": 100.1, "Kr–C": 96.66, "Molière": 133.1}, {"distance_Å": 1.1, "r²SCAN": 63.02, "LDA": 61.06, "PBE0": 63.0, "ωB97M-V": 63.24, "Hartree–Fock": 65.1, "MP2": 62.93, "CCSD(T)": 63.05, "ZBL": 67.83, "Kr–C": 64.88, "Molière": 88.93}, {"distance_Å": 1.2, "r²SCAN": 41.48, "LDA": 39.86, "PBE0": 41.52, "ωB97M-V": 41.66, "Hartree–Fock": 43.34, "MP2": 41.41, "CCSD(T)": 41.51, "ZBL": 46.81, "Kr–C": 44.15, "Molière": 59.93}, {"distance_Å": 1.3, "r²SCAN": 27.98, "LDA": 26.58, "PBE0": 28.04, "ωB97M-V": 28.12, "Hartree–Fock": 29.73, "MP2": 27.94, "CCSD(T)": 28.02, "ZBL": 32.83, "Kr–C": 30.38, "Molière": 40.67}, {"distance_Å": 1.4, "r²SCAN": 19.22, "LDA": 17.98, "PBE0": 19.29, "ωB97M-V": 19.32, "Hartree–Fock": 20.9, "MP2": 19.22, "CCSD(T)": 19.29, "ZBL": 23.36, "Kr–C": 21.08, "Molière": 27.77}, {"distance_Å": 1.5, "r²SCAN": 13.3, "LDA": 12.19, "PBE0": 13.36, "ωB97M-V": 13.35, "Hartree–Fock": 14.92, "MP2": 13.32, "CCSD(T)": 13.38, "ZBL": 16.85, "Kr–C": 14.73, "Molière": 19.05}, {"distance_Å": 1.6, "r²SCAN": 9.129, "LDA": 8.131, "PBE0": 9.181, "ωB97M-V": 9.142, "Hartree–Fock": 10.67, "MP2": 9.163, "CCSD(T)": 9.22, "ZBL": 12.31, "Kr–C": 10.35, "Molière": 13.13}, {"distance_Å": 1.8, "r²SCAN": 3.867, "LDA": 3.073, "PBE0": 3.911, "ωB97M-V": 3.832, "Hartree–Fock": 5.239, "MP2": 3.907, "CCSD(T)": 3.956, "ZBL": 6.79, "Kr–C": 5.185, "Molière": 6.31}, {"distance_Å": 2.0, "r²SCAN": 0.995, "LDA": 0.381, "PBE0": 1.052, "ωB97M-V": 0.959, "Hartree–Fock": 2.22, "MP2": 1.056, "CCSD(T)": 1.091, "ZBL": 3.894, "Kr–C": 2.635, "Molière": 3.07}, {"distance_Å": 2.2, "r²SCAN": -0.712, "LDA": -1.294, "PBE0": -0.71, "ωB97M-V": -0.791, "Hartree–Fock": 0.419, "MP2": -0.689, "CCSD(T)": -0.658, "ZBL": 2.305, "Kr–C": 1.353, "Molière": 1.509}, {"distance_Å": 2.4, "r²SCAN": -1.678, "LDA": -2.141, "PBE0": -1.65, "ωB97M-V": -1.725, "Hartree–Fock": -0.629, "MP2": -1.61, "CCSD(T)": -1.594, "ZBL": 1.4, "Kr–C": 0.701, "Molière": 0.748}], "closest_approach": {"about": "The turning point of a head-on collision with that energy in the centre-of-mass frame, by interpolating each method's energies.", "values": [{"energy_eV": 1, "distance_Å": {"r²SCAN": 2.0, "LDA": 1.944, "PBE0": 2.005, "ωB97M-V": 1.996, "Hartree–Fock": 2.124, "MP2": 2.005, "CCSD(T)": 2.008, "ZBL": 2.54, "Kr–C": 2.292, "Molière": 2.317}, "formulas'_errors_in_%_of_r²SCAN's_distance": {"ZBL": 27.0, "Kr–C": 14.6, "Molière": 15.9}, "of_the_methods_but_Hartree–Fock": {"spread_in_%_of_r²SCAN's_distance": 3.2, "against_ZBL": "all stop the atoms closer together"}}, {"energy_eV": 3, "distance_Å": {"r²SCAN": 1.849, "LDA": 1.804, "PBE0": 1.853, "ωB97M-V": 1.847, "Hartree–Fock": 1.938, "MP2": 1.852, "CCSD(T)": 1.855, "ZBL": 2.098, "Kr–C": 1.961, "Molière": 2.006}, "formulas'_errors_in_%_of_r²SCAN's_distance": {"ZBL": 13.5, "Kr–C": 6.1, "Molière": 8.5}, "of_the_methods_but_Hartree–Fock": {"spread_in_%_of_r²SCAN's_distance": 2.8, "against_ZBL": "all stop the atoms closer together"}}, {"energy_eV": 10, "distance_Å": {"r²SCAN": 1.576, "LDA": 1.55, "PBE0": 1.578, "ωB97M-V": 1.577, "Hartree–Fock": 1.619, "MP2": 1.577, "CCSD(T)": 1.579, "ZBL": 1.668, "Kr–C": 1.61, "Molière": 1.674}, "formulas'_errors_in_%_of_r²SCAN's_distance": {"ZBL": 5.8, "Kr–C": 2.1, "Molière": 6.2}, "of_the_methods_but_Hartree–Fock": {"spread_in_%_of_r²SCAN's_distance": 1.8, "against_ZBL": "all stop the atoms closer together"}}, {"energy_eV": 30, "distance_Å": {"r²SCAN": 1.282, "LDA": 1.27, "PBE0": 1.282, "ωB97M-V": 1.283, "Hartree–Fock": 1.297, "MP2": 1.282, "CCSD(T)": 1.282, "ZBL": 1.326, "Kr–C": 1.303, "Molière": 1.38}, "formulas'_errors_in_%_of_r²SCAN's_distance": {"ZBL": 3.4, "Kr–C": 1.7, "Molière": 7.6}, "of_the_methods_but_Hartree–Fock": {"spread_in_%_of_r²SCAN's_distance": 1.1, "against_ZBL": "all stop the atoms closer together"}}, {"energy_eV": 100, "distance_Å": {"r²SCAN": 0.996, "LDA": 0.991, "PBE0": 0.996, "ωB97M-V": 0.997, "Hartree–Fock": 1.002, "MP2": 0.996, "CCSD(T)": 0.996, "ZBL": 1.0, "Kr–C": 0.992, "Molière": 1.071}, "formulas'_errors_in_%_of_r²SCAN's_distance": {"ZBL": 0.4, "Kr–C": -0.4, "Molière": 7.5}, "of_the_methods_but_Hartree–Fock": {"spread_in_%_of_r²SCAN's_distance": 0.6, "against_ZBL": "all stop the atoms closer together"}}, {"energy_eV": 300, "distance_Å": {"r²SCAN": 0.761, "LDA": 0.758, "PBE0": 0.761, "ωB97M-V": 0.761, "Hartree–Fock": 0.765, "MP2": 0.761, "CCSD(T)": 0.762, "ZBL": 0.744, "Kr–C": 0.74, "Molière": 0.806}, "formulas'_errors_in_%_of_r²SCAN's_distance": {"ZBL": -2.2, "Kr–C": -2.8, "Molière": 5.9}, "of_the_methods_but_Hartree–Fock": {"spread_in_%_of_r²SCAN's_distance": 0.5, "against_ZBL": "all stop the atoms farther apart"}}, {"energy_eV": 1000, "distance_Å": {"r²SCAN": 0.517, "LDA": 0.515, "PBE0": 0.516, "ωB97M-V": 0.517, "Hartree–Fock": 0.518, "MP2": 0.517, "CCSD(T)": 0.517, "ZBL": 0.51, "Kr–C": 0.509, "Molière": 0.545}, "formulas'_errors_in_%_of_r²SCAN's_distance": {"ZBL": -1.3, "Kr–C": -1.5, "Molière": 5.5}, "of_the_methods_but_Hartree–Fock": {"spread_in_%_of_r²SCAN's_distance": 0.3, "against_ZBL": "all stop the atoms farther apart"}}, {"energy_eV": 3000, "distance_Å": {"r²SCAN": 0.3458, "LDA": 0.3452, "PBE0": 0.3457, "ωB97M-V": 0.3458, "Hartree–Fock": 0.3463, "MP2": 0.3459, "CCSD(T)": 0.346, "ZBL": 0.3417, "Kr–C": 0.3405, "Molière": 0.349}, "formulas'_errors_in_%_of_r²SCAN's_distance": {"ZBL": -1.2, "Kr–C": -1.5, "Molière": 0.9}, "of_the_methods_but_Hartree–Fock": {"spread_in_%_of_r²SCAN's_distance": 0.2, "against_ZBL": "all stop the atoms farther apart"}}]}, "momentum_transfer_cross_section": {"about": "The classical scattering integral of 1 − cos θ over the impact area, at that energy in the centre-of-mass frame, by our own quadrature. A calculated curve counts only where it's positive, so the pair's attraction is left out. The nuclear stopping is the energy that the moving atom loses to one at rest, integrated over the impact area, and so is that area times half its loss in a head-on collision. It's for the elements' mean masses, and leaves out electronic stopping.", "values": [{"energy_eV": 100, "area_Å²": {"r²SCAN": 3.65, "LDA": 3.6, "PBE0": 3.65, "ωB97M-V": 3.66, "Hartree–Fock": 3.69, "MP2": 3.65, "CCSD(T)": 3.65, "ZBL": 3.74, "Kr–C": 3.68, "Molière": 4.23}, "formulas'_errors_in_%_of_r²SCAN's_area": {"ZBL": 2.6, "Kr–C": 0.7, "Molière": 15.8}, "nuclear_stopping": {"Na on Te": {"energy_in_the_laboratory_eV": 118, "eV_Å²": {"r²SCAN": 111.0, "ZBL": 114.0}}, "Te on Na": {"energy_in_the_laboratory_eV": 655, "eV_Å²": {"r²SCAN": 619.0, "ZBL": 635.0}}}}, {"energy_eV": 300, "area_Å²": {"r²SCAN": 2.21, "LDA": 2.19, "PBE0": 2.21, "ωB97M-V": 2.21, "Hartree–Fock": 2.23, "MP2": 2.21, "CCSD(T)": 2.21, "ZBL": 2.14, "Kr–C": 2.12, "Molière": 2.51}, "formulas'_errors_in_%_of_r²SCAN's_area": {"ZBL": -3.1, "Kr–C": -4.1, "Molière": 13.4}, "nuclear_stopping": {"Na on Te": {"energy_in_the_laboratory_eV": 354, "eV_Å²": {"r²SCAN": 202.0, "ZBL": 196.0}}, "Te on Na": {"energy_in_the_laboratory_eV": 1965, "eV_Å²": {"r²SCAN": 1120.0, "ZBL": 1090.0}}}}, {"energy_eV": 1000, "area_Å²": {"r²SCAN": 1.09, "LDA": 1.09, "PBE0": 1.09, "ωB97M-V": 1.09, "Hartree–Fock": 1.1, "MP2": 1.09, "CCSD(T)": 1.1, "ZBL": 1.05, "Kr–C": 1.05, "Molière": 1.23}, "formulas'_errors_in_%_of_r²SCAN's_area": {"ZBL": -3.6, "Kr–C": -4.1, "Molière": 12.4}, "nuclear_stopping": {"Na on Te": {"energy_in_the_laboratory_eV": 1180, "eV_Å²": {"r²SCAN": 334.0, "ZBL": 322.0}}, "Te on Na": {"energy_in_the_laboratory_eV": 6550, "eV_Å²": {"r²SCAN": 1850.0, "ZBL": 1790.0}}}}, {"energy_eV": 3000, "area_Å²": {"r²SCAN": 0.514, "LDA": 0.512, "PBE0": 0.514, "ωB97M-V": 0.515, "Hartree–Fock": 0.516, "MP2": 0.515, "CCSD(T)": 0.515, "ZBL": 0.499, "Kr–C": 0.497, "Molière": 0.547}, "formulas'_errors_in_%_of_r²SCAN's_area": {"ZBL": -3.1, "Kr–C": -3.4, "Molière": 6.4}, "nuclear_stopping": {"Na on Te": {"energy_in_the_laboratory_eV": 3541, "eV_Å²": {"r²SCAN": 471.0, "ZBL": 457.0}}, "Te on Na": {"energy_in_the_laboratory_eV": 19651, "eV_Å²": {"r²SCAN": 2620.0, "ZBL": 2530.0}}}}]}, "electronic_states": {"about": "In r²SCAN. The screening is the energy as a share of the bare nuclei's repulsion. The spin is the excess of electrons with one spin over those with the other, or 2S. Where S² is well over S(S + 1), the determinant mixes several spin states, and its spin needn't be the true ground state's. Other methods' spins are given where their lowest configuration's differs. A dipole is positive if the second atom's end is. The next configuration's energy is over the lowest's, and is given only where one that was run lies within 1 eV. It has to differ in its numbers of σ, π, δ or φ electrons, or of doubly filled orbitals.", "values": [{"distance_Å": 0.2, "screening": 0.248, "electrons": "24 σ, 28 π, 11 δ", "spin": 1, "S²": 0.75, "highest_filled_level_eV": -0.98, "dipole_D": -1.96, "spin_in_other_methods": {"Hartree–Fock": 3}, "next_configuration_eV": 0.75, "starts_tried": 15}, {"distance_Å": 0.25, "screening": 0.191, "electrons": "25 σ, 28 π, 10 δ", "spin": 3, "S²": 3.75, "highest_filled_level_eV": -3.22, "dipole_D": 2.62, "spin_in_other_methods": {"LDA": 1}, "next_configuration_eV": 0.22, "starts_tried": 16}, {"distance_Å": 0.3, "screening": 0.152, "electrons": "25 σ, 28 π, 10 δ", "spin": 3, "S²": 3.75, "highest_filled_level_eV": -2.99, "dipole_D": 0.05, "spin_in_other_methods": {"PBE0": 1, "ωB97M-V": 1, "Hartree–Fock": 1, "MP2": 1, "CCSD(T)": 1}, "next_configuration_eV": 0.06, "starts_tried": 14}, {"distance_Å": 0.35, "screening": 0.124, "electrons": "26 σ, 28 π, 9 δ", "spin": 1, "S²": 0.75, "highest_filled_level_eV": -1.93, "dipole_D": 0.77, "starts_tried": 9}, {"distance_Å": 0.4, "screening": 0.101, "electrons": "26 σ, 28 π, 9 δ", "spin": 1, "S²": 0.75, "highest_filled_level_eV": -0.02, "dipole_D": 0.74, "next_configuration_eV": 0.22, "starts_tried": 8}, {"distance_Å": 0.45, "screening": 0.0817, "electrons": "26 σ, 29 π, 8 δ", "spin": 1, "S²": 0.75, "highest_filled_level_eV": -1.85, "dipole_D": -1.32, "next_configuration_eV": 0.31, "starts_tried": 8}, {"distance_Å": 0.5, "screening": 0.0669, "electrons": "26 σ, 29 π, 8 δ", "spin": 1, "S²": 0.75, "highest_filled_level_eV": -2.01, "dipole_D": -0.81, "next_configuration_eV": 0.12, "starts_tried": 8}, {"distance_Å": 0.6, "screening": 0.0465, "electrons": "27 σ, 28 π, 8 δ", "spin": 1, "S²": 0.76, "highest_filled_level_eV": -2.99, "dipole_D": 2.03, "starts_tried": 6}, {"distance_Å": 0.7, "screening": 0.0337, "electrons": "27 σ, 28 π, 8 δ", "spin": 1, "S²": 0.75, "highest_filled_level_eV": -4.4, "dipole_D": 0.85, "starts_tried": 6}, {"distance_Å": 0.8, "screening": 0.0244, "electrons": "27 σ, 28 π, 8 δ", "spin": 1, "S²": 0.76, "highest_filled_level_eV": -5.17, "dipole_D": -0.44, "starts_tried": 5}, {"distance_Å": 0.9, "screening": 0.0171, "electrons": "27 σ, 28 π, 8 δ", "spin": 1, "S²": 0.76, "highest_filled_level_eV": -5.06, "dipole_D": -0.83, "starts_tried": 6}, {"distance_Å": 1.0, "screening": 0.0119, "electrons": "27 σ, 28 π, 8 δ", "spin": 1, "S²": 0.76, "highest_filled_level_eV": -5.05, "dipole_D": -1.45, "starts_tried": 6}, {"distance_Å": 1.1, "screening": 0.00842, "electrons": "27 σ, 28 π, 8 δ", "spin": 1, "S²": 0.76, "highest_filled_level_eV": -5.02, "dipole_D": -1.96, "starts_tried": 6}, {"distance_Å": 1.2, "screening": 0.00604, "electrons": "27 σ, 28 π, 8 δ", "spin": 1, "S²": 0.76, "highest_filled_level_eV": -4.96, "dipole_D": -2.39, "starts_tried": 6}, {"distance_Å": 1.3, "screening": 0.00442, "electrons": "27 σ, 28 π, 8 δ", "spin": 1, "S²": 0.76, "highest_filled_level_eV": -4.91, "dipole_D": -2.84, "starts_tried": 6}, {"distance_Å": 1.4, "screening": 0.00327, "electrons": "27 σ, 28 π, 8 δ", "spin": 1, "S²": 0.76, "highest_filled_level_eV": -4.91, "dipole_D": -3.38, "starts_tried": 6}, {"distance_Å": 1.5, "screening": 0.00242, "electrons": "27 σ, 28 π, 8 δ", "spin": 1, "S²": 0.76, "highest_filled_level_eV": -4.95, "dipole_D": -3.99, "starts_tried": 6}, {"distance_Å": 1.6, "screening": 0.00177, "electrons": "27 σ, 28 π, 8 δ", "spin": 1, "S²": 0.76, "highest_filled_level_eV": -5.06, "dipole_D": -4.62, "starts_tried": 6}, {"distance_Å": 1.8, "screening": 0.000845, "electrons": "27 σ, 28 π, 8 δ", "spin": 1, "S²": 0.76, "highest_filled_level_eV": -4.98, "dipole_D": -5.57, "next_configuration_eV": 0.71, "starts_tried": 7}, {"distance_Å": 2.0, "screening": 0.000242, "electrons": "27 σ, 28 π, 8 δ", "spin": 1, "S²": 0.76, "highest_filled_level_eV": -4.72, "dipole_D": -6.22, "next_configuration_eV": 0.18, "starts_tried": 10}, {"distance_Å": 2.2, "screening": -0.00019, "electrons": "28 σ, 27 π, 8 δ", "spin": 1, "S²": 0.76, "highest_filled_level_eV": -4.59, "dipole_D": -6.61, "next_configuration_eV": 0.19, "starts_tried": 10}, {"distance_Å": 2.4, "screening": -0.000489, "electrons": "28 σ, 27 π, 8 δ", "spin": 1, "S²": 0.76, "highest_filled_level_eV": -4.38, "dipole_D": -7.21, "next_configuration_eV": 0.43, "starts_tried": 10}]}, "convergence_with_the_basis": [{"distance_Å": 0.35, "r²SCAN_eV": {"double_zeta": 2945.5, "triple_zeta": 2913.2, "quadruple_zeta": 2907.4}, "triple_over_quadruple_in_%": 0.2}, {"distance_Å": 0.8, "r²SCAN_eV": {"double_zeta": 253.4, "triple_zeta": 251.0, "quadruple_zeta": 250.7}, "triple_over_quadruple_in_%": 0.1}, {"distance_Å": 1.3, "r²SCAN_eV": {"double_zeta": 28.23, "triple_zeta": 27.98, "quadruple_zeta": 27.93}, "triple_over_quadruple_in_%": 0.2}, {"distance_Å": 1.8, "r²SCAN_eV": {"double_zeta": 3.887, "triple_zeta": 3.867, "quadruple_zeta": 3.852}, "triple_over_quadruple_in_%": 0.4}], "against_VASP": {"about": "How close VASP's PAW files can come. These are other runs than those above: r²SCAN without spin and with Fermi smearing of 0.3 eV, for the pair and its atoms, so that both codes treat spin and occupations alike. The values are free energies. VASP had its PBE-made files, a cubic box of 11 Å and the stated cutoff. Its error is against PySCF with all electrons, and includes those of its frozen cores, its overlapping spheres, its cutoff and its box, and that of PySCF's basis. The box's reached 3.5% in tests with Cs, at 3 eV. VASP's error is given as a percentage only where the all-electron repulsion is over 3 eV. A null is a run that didn't converge or finish, as VASP's may not where its spheres overlap far.", "values": [{"distance_Å": 0.8, "all_electrons_eV": 251.1, "VASP_eV": {"Na and Te at 400 eV": 38.77, "Na_pv and Te at 400 eV": 59.99, "Na_sv_GW and Te_sv_GW at 900 eV": 296.4}, "error_in_%": {"Na and Te at 400 eV": -84.6, "Na_pv and Te at 400 eV": -76.1, "Na_sv_GW and Te_sv_GW at 900 eV": 18.1}}, {"distance_Å": 0.9, "all_electrons_eV": 156.5, "VASP_eV": {"Na and Te at 400 eV": 33.48, "Na_pv and Te at 400 eV": 38.79, "Na_sv_GW and Te_sv_GW at 900 eV": 174.0}, "error_in_%": {"Na and Te at 400 eV": -78.6, "Na_pv and Te at 400 eV": -75.2, "Na_sv_GW and Te_sv_GW at 900 eV": 11.2}}, {"distance_Å": 1.0, "all_electrons_eV": 98.25, "VASP_eV": {"Na and Te at 400 eV": 29.49, "Na_pv and Te at 400 eV": 29.06, "Na_sv_GW and Te_sv_GW at 900 eV": 105.9}, "error_in_%": {"Na and Te at 400 eV": -70.0, "Na_pv and Te at 400 eV": -70.4, "Na_sv_GW and Te_sv_GW at 900 eV": 7.8}}, {"distance_Å": 1.1, "all_electrons_eV": 63.03, "VASP_eV": {"Na and Te at 400 eV": 25.77, "Na_pv and Te at 400 eV": 24.53, "Na_sv_GW and Te_sv_GW at 900 eV": 66.62}, "error_in_%": {"Na and Te at 400 eV": -59.1, "Na_pv and Te at 400 eV": -61.1, "Na_sv_GW and Te_sv_GW at 900 eV": 5.7}}, {"distance_Å": 1.2, "all_electrons_eV": 41.49, "VASP_eV": {"Na and Te at 400 eV": 21.93, "Na_pv and Te at 400 eV": 21.61, "Na_sv_GW and Te_sv_GW at 900 eV": 43.38}, "error_in_%": {"Na and Te at 400 eV": -47.1, "Na_pv and Te at 400 eV": -47.9, "Na_sv_GW and Te_sv_GW at 900 eV": 4.6}}, {"distance_Å": 1.3, "all_electrons_eV": 27.98, "VASP_eV": {"Na and Te at 400 eV": 18.06, "Na_pv and Te at 400 eV": 18.68, "Na_sv_GW and Te_sv_GW at 900 eV": 29.15}, "error_in_%": {"Na and Te at 400 eV": -35.5, "Na_pv and Te at 400 eV": -33.2, "Na_sv_GW and Te_sv_GW at 900 eV": 4.2}}, {"distance_Å": 1.4, "all_electrons_eV": 19.21, "VASP_eV": {"Na and Te at 400 eV": 14.36, "Na_pv and Te at 400 eV": 15.38, "Na_sv_GW and Te_sv_GW at 900 eV": 19.92}, "error_in_%": {"Na and Te at 400 eV": -25.3, "Na_pv and Te at 400 eV": -20.0, "Na_sv_GW and Te_sv_GW at 900 eV": 3.7}}, {"distance_Å": 1.5, "all_electrons_eV": 13.29, "VASP_eV": {"Na and Te at 400 eV": 10.98, "Na_pv and Te at 400 eV": 11.93, "Na_sv_GW and Te_sv_GW at 900 eV": 13.7}, "error_in_%": {"Na and Te at 400 eV": -17.4, "Na_pv and Te at 400 eV": -10.3, "Na_sv_GW and Te_sv_GW at 900 eV": 3.1}}, {"distance_Å": 1.6, "all_electrons_eV": 9.127, "VASP_eV": {"Na and Te at 400 eV": 8.034, "Na_pv and Te at 400 eV": 8.696, "Na_sv_GW and Te_sv_GW at 900 eV": 9.398}, "error_in_%": {"Na and Te at 400 eV": -12.0, "Na_pv and Te at 400 eV": -4.7, "Na_sv_GW and Te_sv_GW at 900 eV": 3.0}}, {"distance_Å": 1.8, "all_electrons_eV": 3.799, "VASP_eV": {"Na and Te at 400 eV": 3.551, "Na_pv and Te at 400 eV": 3.739, "Na_sv_GW and Te_sv_GW at 900 eV": 3.981}, "error_in_%": {"Na and Te at 400 eV": -6.5, "Na_pv and Te at 400 eV": -1.6, "Na_sv_GW and Te_sv_GW at 900 eV": 4.8}}, {"distance_Å": 2.0, "all_electrons_eV": 0.723, "VASP_eV": {"Na and Te at 400 eV": 0.659, "Na_pv and Te at 400 eV": 0.725, "Na_sv_GW and Te_sv_GW at 900 eV": 0.86}}]}, "notes_on_the_results": {"doubts": ["At 0.2, 0.4 Å the outermost electron's level is bound by under 1 eV, if at all, so the basis may hold it too tightly."]}, "run_times": ["a free atom's levels in PySCF, in r²SCAN and then Hartree–Fock, to choose its frozen core, 2 runs (1 atoms): 3 to 5 s each on 16 vCPUs (AMD EPYC).", "all-electron runs of a free atom in PySCF: a search of its configurations in r²SCAN, and then LDA, PBE0, ωB97M-V, Hartree–Fock, MP2 and CCSD(T), 2 runs (1 atoms): 14 to 182 s each on 16 vCPUs (AMD EPYC).", "all-electron runs of the pair at each distance in PySCF: a search of its configurations in r²SCAN, and then LDA, PBE0, ωB97M-V, Hartree–Fock, MP2 and CCSD(T) (2 atoms): 1,875 s on 32 vCPUs (AMD EPYC).", "a search of the pair's configurations, in all-electron Hartree–Fock in PySCF (2 atoms): 292 s on 16 vCPUs (Intel Xeon).", "all-electron r²SCAN single points without spin in PySCF, of the pair and its atoms (2 atoms): 54 s on 16 vCPUs (AMD EPYC)."]}